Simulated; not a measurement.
{"formula": "MoNi2Rh", "space_group": "Pnma", "property": "electric field gradients and quadrupole couplings", "method": {"name": "r²SCAN", "program": "our DFT code", "known_error": "In our tests on 74 crystals, 83 quadrupole couplings of various elements lay typically 10% from the measured ones, and within 25% four times in five, though small ones can be far off."}, "notes": ["The gradients are for atoms at rest. Vzz is the tensor's principal value of largest size. A coupling is the size of eQVzz/h, for the isotope's tabulated quadrupole moment Q (Stone, IAEA, INDC(NDS)-0833, 2021). A site's number counts its element's sites in the structure's order."], "caution": "Some of these results are doubtful; see the notes after them.", "values": {"sites": {"Mo": {"Vzz_1e21_V_per_m2": 2.79, "asymmetry": 0.05, "Vzz_axis": "towards a neighbouring Ni", "isotope": "95Mo", "quadrupole_coupling_size_MHz": 1.48, "highest_NQR_line_MHz": 0.445}, "Ni1": {"Vzz_1e21_V_per_m2": 2.98, "asymmetry": 0.68, "isotope": "61Ni", "quadrupole_coupling_size_MHz": 11.7, "highest_NQR_line_MHz": 6.28}, "Ni2": {"Vzz_1e21_V_per_m2": -0.73, "asymmetry": 0.75, "isotope": "61Ni", "quadrupole_coupling_size_MHz": 2.87, "highest_NQR_line_MHz": 1.57}, "Rh": {"Vzz_1e21_V_per_m2": 1.9, "asymmetry": 0.96}}}, "structure": {"cell": {"a": 9.137, "b": 4.211, "c": 5.171}, "sites": [["Mo", "4c", 0.0771, 0.25, 0.2457], ["Ni", "4c", 0.0821, 0.25, 0.7583], ["Ni", "4c", 0.3364, 0.25, 0.4973], ["Rh", "4c", 0.3311, 0.25, 0.9996]], "relaxed_in": "r²SCAN", "starting_structure": "a guess, made by putting other elements into another crystal's structure, and relaxing or resizing it with learned potentials"}, "ground_state": {"method": "r²SCAN", "program": "our DFT code", "energy_above_hull_meV_per_atom": 0, "magnetic_order": "none"}, "notes_on_the_results": {"notes": ["Among the atoms of Mo, Vzz lies along 2 different directions.", "By Löwdin's projections, Mo's d orbitals hold 5.31 electrons, and dxy + dx²−y² − (dxz + dyz)/2 − dz² is +0.01, with z along the axis of Vzz. These counts move charge from anions to cations, so they compare only between sites with like neighbours, and to about 0.03 electron. A positive imbalance makes Vzz more positive, but uneven p orbitals, which aren't counted, often outweigh it.", "The gradient at Ni1 and Ni2 is less sure than the known error says. In our repeats of gradients over 0.3 × 10²¹ V/m² that passed our other checks, our DFT code's and VASP's sizes differed by over a quarter at 17 of 48 sites of Ni and 12 of 44 of Ir, against 4% of all others.", "At Ni1, Ni2 and Rh, a coarser mesh of k-points may change the gradient by up to a quarter, or by 0.04 × 10²¹ V/m² where it is small.", "Where the asymmetry is near 1, Vzz's sign and axis say little."]}, "run_times": {"this_property": ["Our DFT code, r²SCAN single point with electric field gradients, 2 runs (16 atoms): 18 s (448 k-points) and 32 s (900 k-points) on 16 vCPUs (AMD EPYC).", "Our DFT code, r²SCAN single point (16 atoms, 448 k-points): 20 s on 16 vCPUs (AMD EPYC).", "Together these used 19 vCPU-minutes."]}}